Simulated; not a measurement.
{"formula": "KLaSe2", "space_group": "R-3m", "property": "relaxed structure and formation energy", "method": {"name": "r²SCAN+rVV10", "program": "dft"}, "notes": ["A learned potential took the relaxation's first steps, and DFT finished it. No distortion of lower symmetry was looked for, except any that an order of spins or orbitals brings, so the crystal may be unstable against one.", "The hull is built from a list of measured and predicted phases of these elements, in the same method. Most of those were relaxed by a learned potential and then loosely by DFT, which in a few left the potential's cell as it was.", "The formation energy is relative to bcc K, double hcp La and trigonal Se.", "Our list of phases has no other structure of this formula, so none was compared.", "The gap in r²SCAN+rVV10 is typically 20 to 30% too narrow, by our tests."], "values": {"formation_energy_eV_per_atom": -2.097, "energy_above_hull_meV_per_atom": 0, "cohesive_energy_eV_per_atom": 4.74, "band_gap_eV": 2.58, "gap_is_direct": false, "least_direct_gap_eV": 2.92, "density_g_per_cm3": 4.38, "volume_Å3_per_atom": 31.82, "magnetic_order": "none", "dimensions_of_bonding": 3, "is_polar": false, "nearest_neighbours_Å": {"La–Se": 3.02, "K–Se": 3.33}, "neighbours": {"K": "6 Se at 3.33 Å [KSe₆ octahedron, angles 83 to 97°]", "La": "6 Se at 3.02 Å [LaSe₆ octahedron, angles 86 to 94°]", "Se": "3 La at 3.02 Å and 3 K at 3.33 Å"}, "lowest_mixture_of_other_formulas": [{"formula": "KLa5Se8", "space_group": "I-4", "share_of_atoms": 0.7, "formation_energy_eV_per_atom": -2.293, "structure_is_from": "Alexandria"}, {"formula": "K2Se", "space_group": "Fm-3m", "share_of_atoms": 0.3, "formation_energy_eV_per_atom": -1.292, "structure_is_from": "the Materials Project"}], "energy_above_that_mixture_meV_per_atom": -104}, "structure": {"cell": {"a": 4.417, "c": 22.6}, "sites": [["K", "3a", 0, 0, 0], ["La", "3b", 0, 0, 0.5], ["Se", "6c", 0, 0, 0.2386]], "relaxed_in": "r²SCAN+rVV10", "before_relaxation": {"source": "a calculated one, made by putting other elements into a structure from the Materials Project or the Crystallography Open Database and relaxing it with the learned potential PET-OMat", "space_group": "R-3m", "cell": {"a": 4.435, "c": 23.236}, "sites": [["K", "3a", 0, 0, 0], ["La", "3b", 0, 0, 0.5], ["Se", "6c", 0, 0, 0.2369]]}}, "notes_on_the_results": {"notes": ["Through its 6 Se, La shares edges with 6 La. That count leaves out K.", "The relaxed crystal is itself among the listed phases, one built by analogy with a form of KSmSe₂.", "No moments survive from a start with parallel spins.", "The band gap is indirect, from Γ to the zone-boundary point k = (0, 0.5, 1). The least direct gap lies at the zone-boundary point k = (0, 0.5, 1). Here k is in the reciprocal axes of the conventional cell."], "on_the_method": {"known_error": "On compounds with a large volume per atom in our tests, it missed measured formation enthalpies by 0.06 eV per atom and volumes by 1.7% on average. Its competing phases and elements may have used any of our builds. Put on one zero, their energies agreed within 0.13 meV per atom in nine of ten, but about one magnetic run in fifty ended in another state."}}, "run_times": {"relaxation_and_ground_state": ["The learned potential PET-MAD, first guess at the structure, which DFT may not use (4 atoms): 12 s on 4 vCPUs (Intel Xeon).", "r²SCAN+rVV10 single point, 2 runs (4 atoms): 5 s (75 k-points, spin-polarised) and 5 s (338 k-points) on 4 vCPUs (AMD EPYC).", "r²SCAN+rVV10 relaxation (4 atoms, 75 k-points, 5 steps): 6 s on 4 vCPUs (AMD EPYC).", "r²SCAN+rVV10 single point with band energies, 2 runs (4 atoms, 75 k-points): 6 s (bands at 8 k-points) and 7 s (bands at 69 k-points) on 4 vCPUs (AMD EPYC).", "Together these used 2.7 vCPU-minutes."]}}